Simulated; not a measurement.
{"formula": "NbSeSBr2", "space_group": "P-1", "property": "Bader charges", "method": {"name": "r²SCAN+rVV10, with Bader's analysis of the density", "program": "our DFT code", "known_error": "In our tests on over 100 crystals, our DFT code's and VASP's mean charges of an element differed by 0.01 e in the median, and by about 0.3 e at most, in perchlorates, where our DFT code's match a calculation with all the electrons."}, "notes": ["A Bader charge is not an oxidation state: in a salt it's usually smaller, and in an alloy it also counts how the atoms share the space.", "Our own script averages the atoms' charges, and gives any maximum of the density on a bond between two like atoms of a non-metal or metalloid to those atoms.", "The remaining notes are on the crystal's structure and ground state.", "The gap in r²SCAN+rVV10 is typically 20 to 30% too narrow, by our tests."], "values": {"mean_charges_e": {"Nb": 1.7, "Se": -0.12, "S": -0.48, "Br": -0.55}, "mean_basin_volumes_Å3": {"Nb": 12.8, "Se": 27.3, "S": 23.3, "Br": 31.6}}, "structure": {"cell": {"a": 6.636, "b": 6.645, "c": 7.441, "alpha": 90.67, "beta": 112.4, "gamma": 120.12}, "sites": [["Nb", "2i", 0.1263, 0.3762, 0.0005], ["Se", "2i", 0.1612, 0.5709, 0.329], ["S", "2i", 0.2087, 0.7425, 0.8785], ["Br", "2i", 0.2417, 0.0882, 0.23], ["Br", "2i", 0.346, 0.3184, 0.7701]], "relaxed_in": "r²SCAN+rVV10", "starting_structure": "a calculated one, made by putting other elements into a structure from the Materials Project or the Crystallography Open Database and relaxing it with the learned potential PET-OMat"}, "ground_state": {"method": "r²SCAN+rVV10", "program": "our DFT code", "energy_above_hull_meV_per_atom": 2, "magnetic_order": "none"}, "run_times": {"this_property": ["Our DFT code, r²SCAN+rVV10 single point with Bader charges (10 atoms, 180 k-points): 15 s on 16 vCPUs (AMD EPYC)."]}}